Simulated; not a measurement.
{"property": "capture of carriers at a defect's level", "host": "monoclinic HfO₂", "formula": "HfO2", "space_group": "P2_1/c", "defect": "F on a site of O next to S on a site of O", "symbol": "F_O–S_O", "level": "(+3/+2)", "lies_on": "site 2 of O's 2 kinds (3 Hf at a mean 2.08 Å in the crystal) and site 2 of O's 2 kinds (3 Hf at a mean 2.08 Å in the crystal)", "series": ["Capture at the levels of F_O–S_O in monoclinic HfO₂", "Capture at the (+3/+2) level of F_O in monoclinic HfO₂, alone and with a neighbouring defect", "Capture at the (+3/+2) level of S_O in monoclinic HfO₂, alone and with a neighbouring defect"], "method": "Every value is calculated by DFT, and not measured, in our plane-wave PAW DFT code. Each is under its method's name: the screened hybrid HSE06; DD-r²SCAN, which is r²SCAN with a share of 1/ε∞ = 0.22 of unscreened exact exchange; the middle-range hybrid HISS; or plain r²SCAN, whose gap is too narrow. The cell has 144 sites, on r²SCAN's lattice, with one mean-value k-point and smooth cutoffs centred on 510 eV (HSE06 and HISS) and 570 eV (DD-r²SCAN and r²SCAN). Each charge's start came from a search of many sites, shapes and spins in r²SCAN and HSE06, on an earlier build. HSE06 relaxed those starts. To find two states that a downhill path joins, one charge's structure is then given the other charge and relaxed. Each method relaxed both states at those spins, and followed each along the line through the minima, with closed shells kept unpolarised. Lower electronic states were searched for at both minima's structures, and not at the other points. The points take a looser SCF tolerance than the default, which moved a test's energy by under 0.2 meV. Where the carrier leaves its orbital on the defect, the difference of the two curves is extended as a straight line. Levels have Kumagai and Oba's correction (Phys. Rev. B 89, 195205), and count from that method's own band edges. The ions beyond the cell are added, as a second vibration that a point charge displaces, to the relaxation energies, Huang–Rhys factors, light, barriers and cross-sections. Cross-sections follow Alkauskas, Yan and Van de Walle (Phys. Rev. B 90, 075202), on each method's anharmonic curves. All take HSE06's electron–phonon coupling with the bands within 26 meV of the edge, uncorrected for the cell's charge, and a point charge's Sommerfeld factor at HSE06's harmonic mean mass. That analysis is by our own code. There is no spin–orbit coupling, dispersion term, vibrational entropy or narrowing of the gap by vibrations.", "lab_check": {"result": "This kind missed most of the marks that were set before it was compared with measurements. Only its levels passed. The figures are HSE06's, mostly for Si, Ge and GaN, and no gate oxide or silicon nitride was checked.", "levels": "Passed in HSE06 and DD-r²SCAN, and missed in the other two. 55 of 57 were found, and missed by 0.13 eV on average (10% of the gap), and by up to 0.67. DD-r²SCAN's missed by 0.13, HISS's by 0.18 and r²SCAN's by 0.28. Differences within a host missed by 0.14 eV, which is 90% of their mean size, though those over 0.2 eV had the right sign in 93% of pairs. The only three in oxides (Ga₂O₃ and ZnO) were all about 0.4 eV too shallow (34 to 71% of their depth). HSE06's gaps of GaN and AlN are 8% too narrow, and the other hybrids' 5 to 16% too wide. Oxides' gaps may be further off.", "relaxation_energies": "Missed. 20 were too large by 0.17 eV on average (53% of the measured mean), as an offset and not a factor, and the other hybrids' were larger still. In GaN about 0.07 eV of that comes from how the measured ones are defined. Changes within a host were good to 28%, and those over 0.1 eV had the right sign in 96% of pairs. Ten phonon energies were 37% too low, largely as they leave out the ions beyond the cell.", "light": "Missed. All 16 energies were too low, by 0.45 eV on average (17%; DD-r²SCAN's missed by 12% and HISS's by 11%) and by up to 1.3 in ZnO, though changes over 0.2 eV within a host all had the right sign. Ten widths in GaN were within 11% on average, but their order was unreliable.", "cross_sections": "Missed badly. 30 of 44 got a value. The 16 that release under three times their relaxation energy were off by a median factor of 10, and by up to 10⁵. The other 14 were off by a median factor of about 6,000, and by up to 10¹⁰ or more, nearly all too low, as were all 7 at attractive centres.", "barriers": "Missed. The cross-sections' own had a value for only 11, which missed by 0.02 eV on average, or as much as their size. Of the 16 classical barriers on the curves, 8 were under 0.1 eV, and the rest were 0.12 to 2.3 eV. So a high barrier or a small cross-section here doesn't show that the real capture is slow."}, "known_error": "A random sample, of 69 levels of 25 defects, was repeated in HSE06 in a cell about twice as large, at one k-point. In gaps over 2 eV the levels moved by 0.3% of the gap on average, the relaxation energies by 1.5% of their mean and the barriers by 5% of theirs. In narrower gaps those were 1.3%, 7% and 27%, the last mostly in a few cases. Cross-sections typically moved under twofold, but at worst by over 10⁵ (in Ge). By the later, fuller set of those repeats, about one in nine distances between the minima, and one in seven Huang–Rhys factors, moved by 10% or more. Searching 26 crossings in all coordinates changed their barriers by about 20% of their mean, and lowered 5 by over 0.1 eV. In a small cell, VASP's HSE06 repeated 172 sums of the two relaxation energies to 0.3% of their mean in the wider gaps, and to 0.5% in the narrower. In one more it ended in another electronic state, and was 55% higher. A barrier that rests on an extended curve is rough. Searching 61 defects again, with three times the random moves, found a lower state at 7 of their 183 stable charges (4%).", "definitions": "Q is the mass-weighted distance along the straight line from the higher charge's minimum (x = 0) to the lower's (x = 1). A charge's relaxation energy is its energy at the other's structure above its own minimum. Its phonon energy is from the cell's curvature along Q about that minimum, and its Huang–Rhys factor counts the phonons in its relaxation. A barrier on the curves is the least classical energy at which the two states meet, with the carrier at its band's edge. Tunnelling or a crossing off the line can make a real activation energy far lower, and a repulsive centre's field adds to it. Marcus's is (released − λ)²/4λ, for the mean relaxation energy λ, where the two are within twofold. A capture is inverted if it releases more than the final charge's relaxation energy. Light's energies are vertical ones, between the level and that band's edge. They're given where they lie in the gap and both charges keep the carrier on the defect, and don't show that it glows. A width is at half height, for a Gaussian. It takes one vibration along the line for all those in the cell, and so is narrower than they would give wherever soft and stiff ones both take part. A cross-section is for direct capture by many phonons alone, into one final structure, and is the coefficient over √(3kT/m), with the density-of-states mass. It leaves out capture through excited or hydrogen-like states, other vibrations, Auger capture and light, so a real one can be far larger. The carrier is taken to be in its band, though many oxides trap holes by themselves. A host's atom between the sites, with an empty site beside it, has sometimes just swung aside by about 1 Å, with its bonds whole. A small v is a vacancy.", "notes_with_values_in_HSE06_unless_they_name_another_method": ["In this host HSE06 traps a hole with no defect, about 0.11 eV from its band's edge. So a defect binds one only by as much as its level is deeper than that.", "Some of these results are doubtful; see the notes after them."], "band_gap_eV": {"HSE06": 5.72, "DD-r²SCAN": 6.58, "HISS": 6.58, "r²SCAN": 4.59}, "level_above_valence_band_eV": {"HSE06": 2.31, "DD-r²SCAN": 2.65, "HISS": 2.93, "r²SCAN": 1.36}, "distance_between_the_minima_u½Å": {"HSE06": 3.86, "DD-r²SCAN": 3.86, "HISS": 3.85, "r²SCAN": 4.08}, "longest_move_of_an_atom_Å": {"HSE06": 0.46, "DD-r²SCAN": 0.46, "HISS": 0.46, "r²SCAN": 0.49}, "part_of_each_relaxation_energy_from_ions_beyond_the_cell_eV": 0.28, "states": [{"charge": 3, "net_spin_μB": 0, "structure_in_HSE06": "One F lies 0.32 Å from a 3-fold site of O, with 3 Hf at 2.17 to 2.34 Å, 5 O at 2.48 to 2.72 Å and 1 S at 2.60 Å. One S lies between the sites, with 1 O at 1.68 Å and 3 Hf at 2.49 to 2.70 Å. A 3-fold site of O is empty, 3.05 Å from the F and 1.24 Å from the S. Those two atoms are 2.60 Å apart.", "relaxation_energy_eV": {"HSE06": 2.43, "DD-r²SCAN": 2.51, "HISS": 2.77, "r²SCAN": 1.99}, "phonon_energy_meV": {"HSE06": 57, "DD-r²SCAN": 57, "HISS": 60, "r²SCAN": 53}, "Huang_Rhys_factor": {"HSE06": 41.0, "DD-r²SCAN": 42.0, "HISS": 45.0, "r²SCAN": 35.0}}, {"charge": 2, "net_spin_μB": 1, "structure_in_HSE06": "One F lies 0.39 Å from a 3-fold site of O, with 3 Hf at 2.18 to 2.34 Å, 5 O at 2.47 to 2.67 Å and 1 S at 2.60 Å. One S lies between the sites, with 7 O at 2.35 to 2.94 Å, 4 Hf at 2.44 to 2.88 Å and 1 F at 2.60 Å. A 3-fold site of O is empty, 3.11 Å from the F and 1.01 Å from the S. Those two atoms are 2.60 Å apart. Only an atom's twelve nearest neighbours are counted, and others may be as near as the last.", "relaxation_energy_eV": {"HSE06": 2.31, "DD-r²SCAN": 2.42, "HISS": 2.46, "r²SCAN": 2.28}, "phonon_energy_meV": {"HSE06": 30, "DD-r²SCAN": 30, "HISS": 31, "r²SCAN": 27}, "Huang_Rhys_factor": {"HSE06": 72.0, "DD-r²SCAN": 74.0, "HISS": 75.0, "r²SCAN": 77.0}}], "electron_capture": {"reaction": "F_O–S_O(+3) + e⁻ → F_O–S_O(+2)", "centre": "attractive", "energy_released_eV": {"HSE06": 3.41, "DD-r²SCAN": 3.93, "HISS": 3.65, "r²SCAN": 3.22}, "barrier_rests_on_an_extended_curve_in": "HSE06, DD-r²SCAN, HISS and r²SCAN", "barrier_on_the_curves_eV": {"HSE06": "0.2 to 0.4, by where the extension begins", "DD-r²SCAN": "0.4 to 0.8, by where the extension begins", "HISS": "0.2 to 0.5, by where the extension begins"}, "Marcus's_barrier_eV": {"HSE06": 0.12, "DD-r²SCAN": 0.22, "HISS": 0.1, "r²SCAN": 0.14}, "emitted_light_eV": {"HSE06": 1.11, "DD-r²SCAN": 1.51, "HISS": 1.19, "r²SCAN": 0.94}, "its_width_at_0_K_eV": {"HSE06": 0.61, "DD-r²SCAN": 0.63, "HISS": 0.63, "r²SCAN": 0.6}, "absorbed_light_that_frees_the_carrier_eV": {"DD-r²SCAN": 6.44, "HISS": 6.42}, "doubts_on_the_cross_section": "An attractive centre often captures much faster through its hydrogen-like states.", "direct_multiphonon_cross_section_at_300_K_cm²": {"r²SCAN": 1e-15}, "in_HSE06": {"coupling_eV_per_u½Å": 0.01, "coupling_taken_at": "F_O–S_O(+2)", "Sommerfeld_factor_at_300_K": 31.0}}, "hole_capture": {"reaction": "F_O–S_O(+2) + h⁺ → F_O–S_O(+3)", "centre": "repulsive", "energy_released_eV": {"HSE06": 2.31, "DD-r²SCAN": 2.65, "HISS": 2.93, "r²SCAN": 1.36}, "barrier_on_the_curves_eV": {"HSE06": 0.0, "DD-r²SCAN": 0.0, "HISS": 0.0}, "Marcus's_barrier_eV": {"HSE06": 0.0, "DD-r²SCAN": 0.0, "HISS": 0.01, "r²SCAN": 0.07}, "emitted_light_eV": {"DD-r²SCAN": 0.14, "HISS": 0.16}, "absorbed_light_that_frees_the_carrier_eV": {"HSE06": 4.61, "DD-r²SCAN": 5.07, "HISS": 5.39, "r²SCAN": 3.64}, "doubts_on_the_cross_section": "A point charge overstates the repulsion of so heavy or weakly screened a carrier.", "direct_multiphonon_cross_section_at_300_K_cm²": {"HSE06": 1.9e-20, "DD-r²SCAN": 2.1e-20, "HISS": 1.9e-20, "r²SCAN": 6e-22}, "its_range_among_the_hybrids_in_decades": 0.0, "in_HSE06": {"coupling_eV_per_u½Å": 0.008, "coupling_taken_at": "F_O–S_O(+3)", "Sommerfeld_factor_at_300_K": 6.9e-06, "coefficient_at_300_K_cm³_per_s": 1.3e-13, "cross_section_cm²": {"150 K": 6.2e-22, "450 K": 8.8e-20}, "its_activation_energy_near_300_K_eV": 0.11}}, "agreement_between_methods": {"the_level_lies": {"in the gap's lower half": "HSE06, DD-r²SCAN, HISS and r²SCAN"}, "the_electron's_capture_is": {"inverted": "HSE06, DD-r²SCAN, HISS and r²SCAN"}, "the_hole's_capture_is": {"not inverted": "HSE06 and r²SCAN", "inverted": "DD-r²SCAN and HISS"}, "range_of_λ_among_the_hybrids_as_percent_of_its_mean": 10}, "atoms_in_HSE06": {"orbital_that_takes_the_carrier": "By Löwdin's projections at x = 0.5 and one k-point, which can make like atoms differ, it has 46% on S1 (mostly p) and 28% on O1 (mostly p), and 1% on the half of the atoms that is furthest from the defect.", "bonds_and_near_distances_that_change_most_Å_from_+3_to_+2": ["O1–S1 1.676 → 2.346", "Hf3–S1 3.229 → 2.881", "Hf7–S1 3.359 → 3.534", "Hf6–O1 2.227 → 2.099", "Hf8–S1 3.386 → 3.261", "Hf6–S1 2.695 → 2.814"], "columns": "atom | place at x = 0, in Å from the defect's middle | move to x = 1, in Å | moments at x = 0 and 1, in μB | Bader charges likewise", "nearest_atoms": ["F1 | 0.52 1.76 0.18 | 0.04 0.06 -0.02 | 0.00 0.01 | -0.81 -0.82", "S1 | -0.35 -0.67 0.49 | -0.06 0.07 -0.30 | 0.00 0.47 | -0.08 -0.78", "O1 | -0.42 -1.76 1.76 | -0.23 -0.31 0.25 | 0.00 0.29 | -1.26 -1.21", "Hf1 | -1.45 2.66 0.03 | 0.01 0.00 -0.01 | 0.00 0.00 | 2.79 2.79", "Hf2 | 1.14 2.21 2.27 | 0.01 0.00 0.00 | 0.00 0.00 | 2.79 2.79", "Hf3 | -0.97 -0.39 -2.67 | 0.02 0.00 0.04 | 0.00 0.04 | 2.75 2.74", "Hf4 | -1.50 -2.83 0.03 | 0.01 0.03 0.07 | 0.00 0.02 | 2.69 2.69", "Hf5 | 1.90 -0.04 -0.43 | -0.02 0.01 -0.01 | 0.00 0.01 | 2.69 2.68", "O2 | 0.78 0.55 -2.09 | 0.04 0.04 -0.08 | 0.00 0.04 | -1.36 -1.36", "O3 | -2.32 -1.60 -1.58 | -0.05 0.00 -0.01 | 0.00 0.01 | -1.41 -1.41", "O4 | 2.66 1.04 1.22 | 0.01 0.00 0.00 | 0.00 0.00 | -1.40 -1.40", "O5 | -0.61 3.22 1.89 | 0.00 -0.01 0.01 | 0.00 0.00 | -1.36 -1.36", "O6 | -0.20 4.11 -0.67 | -0.01 0.02 0.01 | 0.00 0.00 | -1.34 -1.35", "Hf6 | -1.85 -0.33 2.70 | 0.07 -0.08 -0.06 | 0.00 0.00 | 2.76 2.77", "O7 | -1.93 1.08 -1.32 | -0.04 0.05 -0.04 | 0.00 0.04 | -1.40 -1.40", "Hf7 | 1.24 -3.09 2.20 | -0.09 0.04 0.01 | 0.00 0.01 | 2.77 2.78", "Hf8 | -3.56 -0.02 -0.36 | 0.00 -0.01 -0.02 | 0.00 0.00 | 2.78 2.78", "O8 | -0.10 -4.44 2.92 | 0.04 -0.12 -0.01 | 0.00 0.01 | -1.36 -1.35"]}, "curves_in_HSE06": {"columns": "x | Q in u½Å | the cell's energy in eV above its own minimum, of F_O–S_O(+3) | of F_O–S_O(+2). Brackets mark a point that the curve leaves out, as one charge's electrons are changing their state there or before it, and a dash one that wasn't obtained.", "points": ["-0.51 | -1.98 | 2.665 | –", "-0.41 | -1.57 | 1.450 | –", "-0.29 | -1.11 | 0.632 | (3.490)", "-0.19 | -0.75 | 0.257 | (2.930)", "0.00 | 0.00 | 0.000 | 2.024", "0.25 | 0.96 | 0.264 | 1.109", "0.50 | 1.93 | 0.832 | 0.463", "0.75 | 2.89 | 1.494 | 0.106", "1.00 | 3.86 | 2.144 | 0.000", "1.28 | 4.94 | 2.804 | 0.112", "1.66 | 6.41 | (3.581) | 0.567", "2.06 | 7.96 | (4.466) | 1.421", "2.43 | 9.39 | – | 2.662"]}, "host_crystal": {"primitive_cell_Å": ["5.1136 0.0000 -0.0068", "0.0000 5.1816 0.0000", "-0.8647 0.0000 5.2237"], "supercell_matrix": [[-1, 2, -1], [1, 2, 1], [2, -1, -1]], "nearest_image_Å": 12.4, "means_over_directions_in_r²SCAN": {"optical_permittivity": 4.55, "static_permittivity": 17.6, "mean_longitudinal_optical_phonon_meV": 83}, "masses_of_one_band_and_valley_in_HSE06": {"electron": {"density_of_states": 1.6, "harmonic_mean": 1.3}, "hole": {"density_of_states": 3.1, "harmonic_mean": 2.7}}}, "notes_on_the_results": {"notes_with_values_in_HSE06_unless_they_name_another_method": ["In F_O–S_O(+3), S has left its site.", "At the other charge's structure F_O–S_O(+3) has a lower electronic state than the one whose values are given: by 0.08 eV in DD-r²SCAN (net spin 0 μB) and 0.07 eV in HISS (net spin 0 μB).", "In F_O–S_O(+2), S has left its site.", "F_O–S_O(+2) is never the lowest charge (a negative U), by at least 0.47 eV: +3 and +1 are equal at 1.83 eV from the valence band's edge.", "In the search for starts this pair at +3 lay above its separated parts at every Fermi level, so there it isn't bound, and would last only while they can't move.", "In DD-r²SCAN and HISS the range of the electron's barrier includes an extension from a point at which two orbitals seem to mix, which tends to be too high."]}, "run_times": ["HSE06 relaxation and search for lower electronic states in our DFT code, 3 runs (144 atoms): 35 to 48 s each on one H100.", "HSE06 in our DFT code: both charges' relaxations, the points of both curves, and the searches for lower electronic states (144 atoms): 248 s on one H100.", "HSE06 relaxation of the perfect supercell, and band edges in the primitive cell, in our DFT code (144 atoms): 19 s on one H200.", "HSE06 electron–phonon couplings with the band edges in our DFT code (144 atoms): 177 s on one H100.", "DD-r²SCAN in our DFT code: both charges' relaxations, the points of both curves, and the searches for lower electronic states (144 atoms): 378 s on one H100.", "DD-r²SCAN relaxation of the perfect supercell, and band edges in the primitive cell, in our DFT code (144 atoms): 26 s on one H200.", "HISS in our DFT code: both charges' relaxations, the points of both curves, and the searches for lower electronic states (144 atoms): 361 s on one H100.", "HISS relaxation of the perfect supercell, and band edges in the primitive cell, in our DFT code (144 atoms): 49 s on one H200.", "r²SCAN in our DFT code: both charges' relaxations, the points of both curves, and the searches for lower electronic states (144 atoms): 1,614 s on 32 vCPUs (Intel Xeon 6975P-C).", "r²SCAN relaxation of the perfect supercell, and band edges in the primitive cell, in our DFT code (144 atoms): 21 s on 32 vCPUs (AMD EPYC)."]}